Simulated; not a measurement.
{"formula": "OsBrCl3", "space_group": "P2_1/c", "property": "Mössbauer parameters", "of": {"nucleus": "189Os"}, "method": {"name": "r²SCAN+rVV10", "program": "dft", "known_error": "These runs use the DFT code's usual PAW data, as the ground state did."}, "notes": ["The parameters are for atoms at rest. Velocities are for the γ ray of 36.2 keV. The coupling is eQVzz, for the ground level's tabulated quadrupole moment Q of +860 mb (Stone, IAEA, INDC(NDS)-0833, 2021).", "The hyperfine field rests on the calculated magnetic order, leaves out its orbital and dipolar parts, which can be as large, and isn't given as a value. It has hardly been tested at this nucleus, and may be several times off.", "The isomer shift is against a source of ¹⁸⁹Ir, from the density at the nucleus by a straight line that is fitted to the measured shifts of 5 sites. So few sites, none of them in an alloy, make the known error itself unsure, and three of them are complex ions, which we calculated in salts of our own choice. We haven't compared this nucleus's calculated couplings with measured ones.", "Spin–orbit coupling is left out, which can move the gradients at and beside Os. In our tests it moved some heavy elements' by next to nothing, and Bi's in Bi₂Se₃ by over half.", "The gradients are those of the magnetic state, whose order, uneven filling of the orbitals or slight distortion can give a site a gradient or an asymmetry that the structure's symmetry forbids.", "The gradient at Os depends on how its open d shell is filled, which spin–orbit coupling, left out here, can change. In our tests on four salts of Fe with nearly degenerate d orbitals, the splittings were mostly 1.6 to 3 times too large.", "Where the asymmetry is near 1, the signs and Vzz's axis say little.", "The remaining notes are on the crystal's structure and ground state.", "Without a U, the gap in r²SCAN+rVV10 of a compound with moments on an open d shell can be several times too narrow.", "The magnetic orders were compared without spin–orbit coupling, which is strong on Os, and can change which is lowest.", "r²SCAN+rVV10 can choose the wrong magnetic order, or give one to a crystal that really has none."], "caution": "The crystal's structure or ground state is in some doubt; see the notes after the results.", "structure": {"cell": {"a": 8.699, "b": 5.906, "c": 13.202, "beta": 132.26}, "sites": [["Os", "4e", 0.0033, 0.0623, 0.1331], ["Br", "4e", 0.3459, 0.217, 0.264], ["Cl", "4e", 0.1036, 0.7391, 0.5686], ["Cl", "4e", 0.1236, 0.6098, 0.8398], ["Cl", "4e", 0.3111, 0.1028, 0.9922]], "relaxed_in": "r²SCAN+rVV10", "starting_structure": "a calculated one from the Alexandria database"}, "values": {"sites": {"Os": {"isomer_shift_mm_per_s": 1.06, "quadrupole_coupling_mm_per_s": -4.41, "Vzz_1e21_V_per_m2": -6.19, "asymmetry": 0.86, "Vzz_axis": "at 37° to its shortest bond (to Cl)", "contact_hyperfine_field_T": null}}}, "ground_state": {"method": "r²SCAN+rVV10", "program": "dft", "energy_above_hull_meV_per_atom": 57, "magnetic_order": "antiferromagnetic"}, "notes_on_the_results": {"notes": ["At Os the calculation gives a contact hyperfine field of size 41.9 T.", "By Löwdin's projections in the DFT code, Os's d orbitals hold 6.49 electrons, and dxy + dx²−y² − (dxz + dyz)/2 − dz² is +0.09, with z along the axis of Vzz. These counts move charge from anions to cations, so they compare only between sites with like neighbours, and to about 0.03 electron. A positive imbalance makes Vzz more positive, but uneven p orbitals, which aren't counted, often outweigh it.", "The remaining notes are on the crystal's structure and ground state.", "Started from a learned potential's guess instead, DFT relaxes the crystal into another form, with space group P2_1/c and 23.88 Å³ per atom, which is 4 meV per atom lower.", "By the formula's charges, its Os has four 5d electrons, and in an octahedron spin–orbit coupling usually leaves such an ion with no moment (J = 0). So the real crystal may well have no moments on Os, and no order of them. In our tests K₂OsBr₆ and Ba₂YIrO₆ kept their moments even with the coupling, though both are really non-magnetic (Warzanowski et al., doi:10.1103/PhysRevB.108.125120, 2023; and Hammerath et al., arXiv:1707.06027, 2017)."]}, "run_times": {"this_property": ["r²SCAN+rVV10 single point with electric field gradients (20 atoms, 90 k-points, spin-polarised): 4.2 min on 4 vCPUs (Intel Xeon).", "r²SCAN+rVV10 single point (20 atoms, 90 k-points, spin-polarised): 2.2 min on 16 vCPUs (Intel Xeon).", "Together these used 52 vCPU-minutes."]}}